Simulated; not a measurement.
{"formula": "TlPuO2(CO3)", "space_group": "P6_3/mmc", "property": "magnetic ordering temperature, exchange couplings and magnons", "method": {"name": "r²SCAN+U (U = 1 eV on Pu) fit to collinear orders' energies, with a classical Monte Carlo", "program": "The DFT code and UppASD 6.0.2", "known_error": "Our tests had too few crystals with such spins to give its error."}, "notes": ["These values belong to the calculated collinear order, which may well not be the real one, and another order would have others.", "The couplings are from the energies of collinear orders, with the relaxed crystal held. 10 runs were made, in cells of up to 32 atoms. The k-meshes have 24 to 75 points.", "The Curie–Weiss temperature is much rougher than an ordering temperature, and can have the wrong sign where couplings compete.", "With the same couplings, quantum spins S would have mean-field and Curie–Weiss temperatures (S + 1)/S times as large as these classical ones.", "With a U the couplings and magnons may still be too strong. Classical spins order too low, which can hide that in the temperature.", "The remaining notes are on the crystal's structure and ground state.", "With spin–orbit coupling a gap in r²SCAN+U is usually too narrow, so it needn't be nearer the real one than the gap without.", "r²SCAN+U can choose the wrong magnetic order, or give one to a crystal that really has none."], "caution": "Some of these results are doubtful; see the notes after them.", "values": {"neel_temperature_K": null}, "structure": {"cell": {"a": 5.109, "c": 10.629}, "sites": [["Tl", "2a", 0, 0, 0], ["Pu", "2c", "1/3", "2/3", 0.25], ["C", "2d", "1/3", "2/3", 0.75], ["O", "4f", "1/3", "2/3", 0.0804], ["O", "6h", 0.8118, 0.6236, 0.25]], "relaxed_in": "r²SCAN+U (U = 1 eV on Pu)", "starting_structure": "a calculated one, made by putting other elements into a structure from the Materials Project or the Crystallography Open Database and relaxing it with the learned potential PET-OMat"}, "ground_state": {"method": "r²SCAN+U", "program": "dft", "energy_above_hull_meV_per_atom": 0, "magnetic_order": "antiferromagnetic"}, "notes_on_the_results": {"notes": ["Because of the f moments of Pu, none of the figures below is given as a value.", "They are fitted to E = −Σ J e·e over pairs of unit vectors, so a positive J favours parallel spins. There are 3 couplings, out to 7.9 Å, which take in those of longer bonds. The fit misses the energies by 0.00 meV per spin, where those energies span 0.79 meV per spin. The spins are Pu 3.0 μB, by the orders' net moments. Spin–orbit coupling is left out, and the functional describes the f moments of Pu badly, so what follows may be far from the truth.", "The chief couplings in meV, each with the first atom's number of such neighbours and how their spins lie: Pu–Pu −0.15 (6 at 5.11 Å, 67% opposed), −0.04 (6 at 6.08 Å, 33% opposed), −0.02 (6 at 7.94 Å, opposed).", "All of one atom's couplings add up to: Pu +0.34 meV. In such a sum each counts as positive where it favours this order. In the model, parallel spins lie 0.79 meV per spin above this order, with the structure held.", "Cooled in UppASD, the model ends in a spiral or canted state, 0.06 meV per spin below this order. That gain is 24.4% of the cooled state's energy. In that state the Pu–Pu pairs at 5.11 Å that are parallel in this order have a mean cosine of −0.50, and the Pu–Pu pairs at 5.11 Å that are opposed in this order have a mean cosine of −0.50.", "In a classical Monte Carlo (UppASD) the cooled state orders at 0.47 K, against 1.7 K in mean field. That state isn't the collinear order that was calculated. In two directions or three the order has next to no stiffness against a slow twist, since its couplings are weak there, or cancel. The Monte Carlo's figure then rests on what little holds the order together, and on the shape of the sample that was simulated, so it isn't given as a value. Whether and where the real crystal orders would also depend on quantum fluctuations and on the anisotropy, which is left out. The Curie–Weiss temperature is −4.8 K for these classical spins.", "The remaining notes are on the crystal's structure and ground state.", "The ground state's moments on plutonium are the spins alone, without the orbital moments that spin–orbit coupling brings. The real moments on plutonium, and their order, may be quite different, or they may vanish."]}, "run_times": {"this_property": ["r²SCAN+U single point, 7 runs (spin-polarised): from 15 s (16 atoms, 75 k-points) to 1.8 min (32 atoms, 24 k-points) on 4 vCPUs, summing to 6.4 min.", "r²SCAN+U single point, 3 runs (32 atoms, spin-polarised): from 23 s (24 k-points) to 33 s (50 k-points) on 16 vCPUs (Intel Xeon), summing to 88 s.", "UppASD, classical Heisenberg Monte Carlo temperature scan with the model's ground state (4 spins and 36 couplings per cell, supercells of some thousands of spins): 80 s on 16 vCPUs (AMD EPYC).", "Together these used 70 vCPU-minutes."]}}